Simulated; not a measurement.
{"formula": "Na2ZnSn2S6", "space_group": "Fdd2", "property": "relaxed structure and ground state", "method": {"name": "optB86b-vdW", "program": "VASP 6.6.1", "in_general": "The crystal is relaxed with density functional theory in VASP, a plane-wave PAW code, using optB86b-vdW, a nonlocal van der Waals functional, with spin. DFT starts from a learned potential's guess (PET-MAD or PET-OMat) where that lies near the starting structure, and from the starting structure too where the guess goes far. A few collinear magnetic orders are tried wherever a moment survives, and the relaxation keeps the starting symmetry unless such an order lowers it. All this is at 0 K, for perfectly ordered crystals, without zero-point energy, spin–orbit coupling or a Hubbard U. VASP gives the energies, forces and stresses, and our own optimiser moves the atoms and the cell, with the stress corrected for the finite cutoff."}, "structure": {"cell": {"a": 13.045, "b": 23.497, "c": 7.252}, "sites": [["Na", "16b", 0.0799, 0.2012, 0], ["Zn", "8a", 0, 0, 0.2341], ["Sn", "16b", 0.1227, 0.1108, 0.5115], ["S", "16b", 0.0346, 0.4201, 0.5504], ["S", "16b", 0.0548, 0.3621, 0.0761], ["S", "16b", 0.1037, 0.264, 0.6698]], "relaxed_in": "optB86b-vdW", "starting_structure": "a measured one from the Crystallography Open Database", "before_relaxation": {"space_group": "Fdd2", "cell": {"a": 12.951, "b": 23.58, "c": 7.285}, "sites": [["Na", "16b", 0.0803, 0.2028, 0], ["Zn", "8a", 0, 0, 0.2381], ["Sn", "16b", 0.1234, 0.1115, 0.511], ["S", "16b", 0.0374, 0.4209, 0.5546], ["S", "16b", 0.0545, 0.364, 0.0696], ["S", "16b", 0.1035, 0.266, 0.6728]]}}, "values": {"volume_Å3_per_atom": 25.26, "density_g_per_cm3": 3.23, "formation_energy_eV_per_atom": -0.745, "band_gap_eV": 1.65, "least_direct_gap_eV": 1.65, "magnetic_order": "none"}, "measured": ["Measured at an unlisted temperature: a = 12.951 Å, b = 23.580 Å and c = 7.285 Å (Yohannan and Vidyasagar, Journal of Solid State Chemistry, 2016; COD 1561496). The relaxed volume is 0.1% smaller. In the measured cell, the relaxed fractional coordinates put every atom within 0.07 Å of its measured place."], "notes_on_the_results": {"notes": ["Relaxed Na₂ZnSn₂S₆: space group Fdd2, 22 atoms in the primitive cell, 25.26 Å³ per atom, 3.23 g/cm³", "Neighbours: Na has 5 S at 2.81 to 3.24 Å [2 more S at 3.83 to 3.84 Å]. Zn has 4 S (2 at 2.35 and 2 at 2.36 Å) [ZnS₄ tetrahedron]. Sn has 4 S at 2.39 to 2.47 Å [SnS₄ tetrahedron, angles 101 to 117°]. S1 has 1 Zn at 2.35 Å, 1 Sn at 2.40 Å (Zn–S–Sn 101°) and 2 Na at 2.90 and 3.24 Å. S2 has 2 Sn at 2.45 and 2.47 Å (101° apart) and 1 Na at 2.87 Å. S3 has 1 Zn at 2.36 Å, 1 Sn at 2.39 Å (Zn–S–Sn 101°) and 2 Na at 2.81 and 2.83 Å. The shortest Na–Sn distance is 3.61 Å, Zn–Sn 3.66 Å and Sn–Sn 3.79 Å.", "Formation energy: −0.745 eV per atom, from bcc Na (space group Im-3m), hcp Zn (space group P6_3/mmc), white Sn (space group I4_1/amd; optB86b-vdW puts this form 23 meV per atom lower than grey Sn) and orthorhombic S₈ (space group Fddd).", "Magnetism: no moments survive from a start with parallel spins.", "Band gap (optB86b-vdW): 1.65 eV, direct, at Γ."]}, "run_times": {"this_calculation": ["VASP, optB86b-vdW single point, 2 runs (22 atoms): 1.8 min (48 k-points) and 5.0 min (12 k-points, spin-polarised, light settings) on 32 vCPUs (AMD EPYC).", "The learned potential PET-OMat, finite-difference Hessian to precondition DFT's relaxation (22 atoms): 12 s on 4 vCPUs (AMD EPYC).", "VASP, optB86b-vdW relaxation (22 atoms, 12 k-points, 3 steps): 3.8 min on 32 vCPUs (AMD EPYC).", "VASP, optB86b-vdW single point with band energies (22 atoms, 20 k-points, bands at 42 k-points): 6.6 min on 32 vCPUs (AMD EPYC).", "Together these used 9.2 vCPU-hours."]}}